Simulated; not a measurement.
{"formula": "CaAlO(BO3)", "space_group": "Ccc2", "property": "self-trapping of a carrier as a small polaron", "of": {"carrier": "electron"}, "method": {"name": "r²SCAN supercell at one k-point, searched from several distortions in PBEsol, with the carrier's self-interaction avoided by taking its energy from an orbital of the distorted, neutral cell and its forces from a run with a twentieth of it", "program": "VASP 6.6.1, with our DFT code for the permittivities", "known_error": "In 34 cases in oxides and halides, of which only three were free holes, it agreed with measurement on whether a carrier traps itself."}, "notes": ["A starting distortion around a single atom was calculated for Ca, and for no other element.", "Only a few of the crystal's bonds and sites were distorted, so a trap elsewhere isn't ruled out.", "The remaining notes are on the crystal's structure and ground state.", "The gap in r²SCAN is typically 20 to 30% too narrow, by our tests."], "structure": {"cell": {"a": 8.259, "b": 15.232, "c": 5.751}, "sites": [["Ca", "8d", 0.1426, 0.093, 0], ["Al", "8d", 0.0136, 0.294, 0.2713], ["B", "8d", 0.2368, 0.39, 0.5342], ["O", "8d", 0.0316, 0.2332, 0.018], ["O", "8d", 0.131, 0.0579, 0.5632], ["O", "8d", 0.1511, 0.3671, 0.7316], ["O", "8d", 0.1881, 0.3611, 0.3169]], "relaxed_in": "r²SCAN", "starting_structure": "a measured one from the Crystallography Open Database"}, "values": {"trapping_energy_eV": 0.0}, "ground_state": {"method": "r²SCAN", "program": "our DFT code", "energy_above_hull_meV_per_atom": 10, "magnetic_order": "none"}, "notes_on_the_results": {"notes": ["The supercell has 84 atoms, and its images lie 10.1 Å apart. In that cell, at one mean-value k-point, away from Γ, VASP relaxed two starting distortions with PBEsol, in which none bound the electron, and then the likeliest of them with r²SCAN. In r²SCAN, at that k-point, the undistorted cell's lowest empty orbital is 64% on O, 21% on Ca and 11% on Al, counting only what lies within spheres about the atoms, which would miss much of it if it is s-like.", "No self-trapped electron was found. From the likeliest starting structure it spread too far to count as localised in both functionals, even when the forces that it exerts on the atoms were artificially increased. So the trapping energy is given as 0. A large polaron, wider than the cell, isn't ruled out."]}, "run_times": {"this_property": ["Our DFT code, r²SCAN single point (28 atoms, 24 k-points): 9 s on 4 vCPUs (AMD EPYC).", "Our DFT code, r²SCAN DFPT Γ-point phonons, permittivity and Born charges with their ground state (28 atoms, 24 k-points, further k-points of its own for the field's response): 74 s on 16 vCPUs (AMD EPYC).", "pydefect, finite-size charge corrections: 3 s on 4 vCPUs (Intel Xeon)."]}}